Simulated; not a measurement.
{"formula": "BaMg4Ag2", "space_group": "P4_2/mnm", "property": "Bader charges", "method": {"name": "r²SCAN, with Bader's analysis of the density", "program": "our DFT code", "known_error": "In our tests on over 100 crystals, our DFT code's and VASP's mean charges of an element differed by 0.01 e in the median, and by about 0.3 e at most, in perchlorates, where our DFT code's match a calculation with all the electrons."}, "notes": ["A Bader charge is not an oxidation state: in a salt it's usually smaller, and in an alloy it also counts how the atoms share the space.", "Our own script averages the atoms' charges, and gives any maximum of the density on a bond between two like atoms of a non-metal or metalloid to those atoms.", "Electrons between the atoms, as in an electride, count as an atom's unless the density has a maximum there."], "structure": {"cell": {"a": 8.608, "c": 4.705}, "sites": [["Ba", "2a", 0, 0, 0], ["Mg", "8i", 0.156, 0.5884, 0], ["Ag", "4f", 0.2759, 0.2759, 0]], "relaxed_in": "r²SCAN", "starting_structure": "a calculated one from the Alexandria database"}, "values": {"mean_charges_e": {"Ba": 1.17, "Mg": 1.07, "Ag": -2.72}, "mean_basin_volumes_Å3": {"Ba": 29.3, "Mg": 12.3, "Ag": 48.0}}, "ground_state": {"method": "r²SCAN", "program": "our DFT code", "energy_above_hull_meV_per_atom": 0, "magnetic_order": "none"}, "run_times": {"this_property": ["Our DFT code, r²SCAN single point with Bader charges (14 atoms, 252 k-points): 42 s on 4 vCPUs (AMD EPYC)."]}}